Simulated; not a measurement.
{"formula": "CuTaS2", "space_group": "P6_3mc", "property": "relaxed structure and formation energy", "method": {"name": "r²SCAN", "program": "dft", "known_error": "On compounds other than oxides and halides in our tests, it missed measured formation enthalpies by 0.06 eV per atom and volumes by 1.6% on average. Its competing phases and elements may have used any of our builds. Put on one zero, their energies agreed within 0.13 meV per atom in nine of ten, but about one magnetic run in fifty ended in another state."}, "notes": ["A learned potential took the relaxation's first steps, and DFT finished it. No distortion of lower symmetry was looked for, except any that an order of spins or orbitals brings, so the crystal may be unstable against one.", "The values with spin–orbit coupling rest on a further run, with no atom moved. All the others leave it out.", "The hull is built from a list of measured and predicted phases of these elements, in the same method. Most of those were relaxed by a learned potential and then loosely by DFT, which in a few left the potential's cell as it was.", "In our tests the cohesive energies of 22 transition metals missed by 0.4 eV per atom on average, and a compound carries its elements' errors in proportion.", "A label such as S1 counts that element's sites, in the structure's order.", "The formation energy is relative to fcc Cu, bcc Ta and orthorhombic S₈.", "Our list of phases has no other structure of this formula, so none was compared.", "The relaxed crystal is itself among the listed phases, one from the Materials Project.", "r²SCAN puts Cu's and Ag's filled d levels too high, so such a compound's gap is typically 0.6 to 1.1 eV too narrow, and can close."], "caution": "Some of these results are doubtful; see the notes after them.", "structure": {"cell": {"a": 3.363, "c": 13.221}, "sites": [["Cu", "2b", "1/3", "2/3", 0], ["Ta", "2b", "1/3", "2/3", 0.2181], ["S", "2b", "1/3", "2/3", 0.597], ["S", "2b", "1/3", "2/3", 0.8344]], "relaxed_in": "r²SCAN", "before_relaxation": {"source": "a calculated one from the Alexandria database", "space_group": "P6_3mc", "cell": {"a": 3.376, "c": 13.33}, "sites": [["Cu", "2b", "1/3", "2/3", 0], ["Ta", "2b", "1/3", "2/3", 0.2185], ["S", "2b", "1/3", "2/3", 0.5982], ["S", "2b", "1/3", "2/3", 0.8343]]}}, "values": {"formation_energy_eV_per_atom": -0.907, "energy_above_hull_meV_per_atom": 52, "cohesive_energy_eV_per_atom": 5.35, "band_gap_eV": 0.0, "states_at_fermi_level_per_eV_per_atom": 0.02, "unenhanced_sommerfeld_coefficient_mJ_per_K2_per_mol_of_atoms": 0.05, "density_g_per_cm3": 7.91, "volume_Å3_per_atom": 16.19, "magnetic_order": "none", "formation_energy_with_spin_orbit_eV_per_atom": -0.901, "band_gap_with_spin_orbit_eV": 0.0, "states_at_fermi_level_with_spin_orbit_per_eV_per_atom": 0.02, "dimensions_of_bonding": 3, "is_polar": true, "nearest_neighbours_Å": {"Cu–S": 2.19, "Ta–S": 2.48}, "neighbours": {"Cu": "4 S (1 at 2.19 and 3 at 2.33 Å) and 1 Ta at 2.88 Å [CuS₄, with angles of 93 and 123°]", "Ta": "6 S (3 at 2.48 and 3 at 2.52 Å), 1 Cu at 2.88 Å and 6 Ta at 3.36 Å [TaS₆ trigonal prism]", "S1": "3 Cu at 2.33 Å and 3 Ta at 2.52 Å", "S2": "1 Cu at 2.19 Å and 3 Ta at 2.48 Å"}, "shortest_distances_of_other_pairs_Å": {"Cu–Cu": 3.36}, "lowest_mixture_of_other_formulas": [{"formula": "Cu2Ta3S6", "space_group": "Cmc2_1", "share_of_atoms": 0.917, "formation_energy_eV_per_atom": -1.046, "structure_is_from": "the Materials Project"}, {"formula": "Cu", "share_of_atoms": 0.083}], "energy_above_that_mixture_meV_per_atom": 52}, "notes_on_the_results": {"notes": ["The states at the Fermi level are averaged over about 0.1 eV. Its bands overlap so little that this average may be what gives it most of them, so they and the Sommerfeld coefficient are only rough.", "Through its 4 S, Cu shares a face with 1 Ta, and corners with 6 Cu (Cu–S–Cu 93°) and 9 Ta. Through its 6 S, Ta shares a face with 1 Cu, edges with 6 Ta, and corners with 9 Cu.", "No lower state came from starting with parallel spins.", "It has no gap, as the valence and conduction bands overlap, by at least 0.06 eV.", "With spin–orbit coupling it has no gap, as the valence and conduction bands overlap by at least 0.07 eV. Without it there is none, as they overlap by at least 0.06 eV. The two overlaps come from different k-points, so a change in them needn't all be the coupling's."]}, "run_times": {"relaxation_and_ground_state": ["The learned potential PET-MAD, first guess at the structure, which DFT may not use (8 atoms): 16 s on 4 vCPUs (AMD EPYC).", "r²SCAN single point, 5 runs (8 atoms): from 5 s (363 k-points, light settings) to 12 s (900 k-points) on 4 vCPUs (AMD EPYC), summing to 40 s.", "r²SCAN relaxation (8 atoms, 363 k-points, 5 steps): 11 s on 4 vCPUs (AMD EPYC).", "r²SCAN single point with band energies, 2 runs (8 atoms, 432 k-points): 7 s (bands at 11 k-points) and 19 s (bands at 148 k-points) on 4 vCPUs (AMD EPYC).", "r²SCAN single point with band energies (8 atoms, 432 k-points, bands at 456 k-points): 15 s on 16 vCPUs (Intel Xeon).", "r²SCAN single point with density of states (8 atoms, 243 k-points, 1,944-point k-mesh for the density of states): 15 s on 4 vCPUs (AMD EPYC).", "r²SCAN+SOC single point with density of states (8 atoms, 243 k-points, 1,944-point k-mesh for the density of states): 52 s on 16 vCPUs (Intel Xeon).", "r²SCAN+SOC single point with band energies (8 atoms, 243 k-points, bands at 10 k-points): 7 s on 16 vCPUs (AMD EPYC).", "Together these used 27 vCPU-minutes."]}}